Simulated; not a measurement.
{"formula": "Cs2SnI2Cl2", "space_group": "I4/mmm", "property": "lattice thermal conductivity", "of": {"temperature_K": 300}, "method": {"name": "harmonic phonons by finite displacements in r²SCAN+rVV10", "program": "Our DFT code for the forces and phonopy 4.13 for the interpolation, with our own scripts for the force constants and sums", "known_error": "In our tests of r²SCAN, 11 of 136 crystals with a measured structure had an imaginary mode, and in 7 crystals whose lowest mode was at 20i to 73i cm⁻¹, VASP's lay within 9 cm⁻¹ of it."}, "notes": ["Wavevectors q are in the reciprocal axes of the conventional cell.", "The values leave out spin–orbit coupling.", "The remaining notes are on the crystal's structure and ground state.", "The gap of a halide in r²SCAN+rVV10 is typically 25 to 35% too narrow, by our tests.", "With spin–orbit coupling a gap in r²SCAN+rVV10 is usually too narrow, so it needn't be nearer the real one than the gap without."], "caution": "Some of these results are doubtful; see the notes after them.", "structure": {"cell": {"a": 5.555, "c": 18.804}, "sites": [["Cs", "4e", 0, 0, 0.3711], ["Sn", "2a", 0, 0, 0], ["I", "4e", 0, 0, 0.1681], ["Cl", "4c", 0, 0.5, 0]], "relaxed_in": "r²SCAN+rVV10", "starting_structure": "a calculated one from the Open Quantum Materials Database"}, "values": {"conductivity_W_per_m_K": null}, "ground_state": {"method": "r²SCAN+rVV10", "program": "our DFT code", "energy_above_hull_meV_per_atom": 0, "magnetic_order": "none"}, "notes_on_the_results": {"notes": ["No conductivity was calculated, since the Boltzmann equation needs every phonon to be real.", "There are imaginary modes at 3 of the 4 wavevectors that were calculated. The lowest calculated mode is 44i cm⁻¹ at the zone-boundary point q = (0, 0, 1). It has 97% of its kinetic energy on Cl, and moves the atoms mostly perpendicular to c. Cl moves furthest. So the crystal would distort at 0 K, unless zero-point motion prevents it. Heat can make such a structure stable, which harmonic phonons can't show."]}, "run_times": {"this_property": ["Our DFT code, r²SCAN+rVV10 single point, 9 runs (7 atoms, 72 k-points): 17 to 33 s each on 4 vCPUs (AMD EPYC), summing to 3.8 min.", "Our DFT code, r²SCAN+rVV10 single point, 16 runs (14 atoms, 36 k-points): 13 to 18 s each on 16 vCPUs (AMD EPYC), summing to 3.8 min.", "Our DFT code, r²SCAN DFPT permittivity and Born charges with their ground state (7 atoms, 75 k-points, 200-point k-mesh for the density and further k-points of its own for the field's response): 26 s on 16 vCPUs (AMD EPYC).", "phonopy, phonon spectrum and thermal properties from given force constants (7 atoms): 2 s on 4 vCPUs (AMD EPYC).", "phonopy, phonon density of states from given force constants (7 atoms): 2 s on 4 vCPUs (AMD EPYC).", "Together these used 83 vCPU-minutes."]}}